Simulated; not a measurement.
{"formula": "CsNO3", "space_group": "P3_1", "property": "relaxed structure and ground state", "method": {"name": "LDA", "program": "dft", "in_general": "The crystal is relaxed with density functional theory in a plane-wave PAW code, using LDA, the local density approximation, with spin. DFT starts from a learned potential's guess (PET-MAD or PET-OMat) where that lies near the starting structure, and from the starting structure too where the guess goes far. A few collinear magnetic orders are tried wherever a moment survives, and the relaxation keeps the starting symmetry unless such an order lowers it. All this is at 0 K, for perfectly ordered crystals, without zero-point energy, spin–orbit coupling, a Hubbard U or long-range dispersion forces.", "caveats": ["Its PAW files were made for PBE, and in tests two programs' LDA formation energies typically differed by 0.01 eV per atom, and by 0.02 in oxides."]}, "structure": {"cell": {"a": 10.461, "c": 7.413}, "sites": [["Cs", "3a", 0.0973, 0.2212, 0], ["Cs", "3a", 0.1091, 0.5557, 0.3516], ["Cs", "3a", 0.4448, 0.2296, 0.3769], ["N", "3a", 0.097, 0.8993, 0.1355], ["N", "3a", 0.1372, 0.5997, 0.8264], ["N", "3a", 0.4682, 0.2272, 0.9086], ["O", "3a", 0.0088, 0.2354, 0.4291], ["O", "3a", 0.0673, 0.8158, 0.2672], ["O", "3a", 0.0752, 0.4655, 0.7981], ["O", "3a", 0.1023, 0.6515, 0.9569], ["O", "3a", 0.1093, 0.1031, 0.3736], ["O", "3a", 0.2375, 0.6873, 0.722], ["O", "3a", 0.4208, 0.3116, 0.9479], ["O", "3a", 0.4233, 0.1463, 0.7737], ["O", "3a", 0.5639, 0.2238, 0.0073]], "relaxed_in": "LDA", "starting_structure": "a calculated one from the Materials Project", "before_relaxation": {"space_group": "P3_1", "cell": {"a": 10.846, "c": 7.681}, "sites": [["Cs", "3a", 0.099, 0.2217, 0], ["Cs", "3a", 0.1089, 0.5537, 0.3512], ["Cs", "3a", 0.4451, 0.2305, 0.3765], ["N", "3a", 0.0977, 0.8997, 0.1348], ["N", "3a", 0.136, 0.5983, 0.8257], ["N", "3a", 0.4677, 0.2278, 0.9083], ["O", "3a", 0.0091, 0.2324, 0.4275], ["O", "3a", 0.0718, 0.8179, 0.2624], ["O", "3a", 0.0745, 0.4668, 0.8003], ["O", "3a", 0.103, 0.6503, 0.9523], ["O", "3a", 0.1097, 0.1049, 0.3781], ["O", "3a", 0.2337, 0.6821, 0.7225], ["O", "3a", 0.4222, 0.3107, 0.9466], ["O", "3a", 0.4229, 0.1486, 0.7768], ["O", "3a", 0.561, 0.224, 0.0044]]}}, "values": {"volume_Å3_per_atom": 15.61, "density_g_per_cm3": 4.15, "formation_energy_eV_per_atom": -1.361, "band_gap_eV": 3.43, "least_direct_gap_eV": 3.46, "magnetic_order": "none"}, "notes_on_the_results": {"notes": ["Relaxed CsNO₃: space group P3_1, 45 atoms in the primitive cell, 15.61 Å³ per atom, 4.15 g/cm³", "Neighbours: Cs1 and Cs3 have 12 O at 2.99 to 3.43 Å [more O from 4.03 Å]. Cs2 has 11 O at 3.02 to 3.41 Å [1 more O at 3.59 Å]. N1, N2 and N3 have 3 O at 1.24 to 1.26 Å. O1, O2, O4, O5, O6, O7, O8 and O9 have 1 N at 1.24 to 1.26 Å and 4 Cs at 2.99 to 3.43 Å. O3 has 1 N at 1.24 Å and 3 Cs (1 at 3.02, 1 at 3.07 and 1 at 3.41 Å). The shortest Cs–N distance is 3.45 Å.", "Formation energy: −1.361 eV per atom, from bcc Cs (space group Im-3m), N₂ molecules and O₂ molecules.", "Magnetism: no moments survive from a start with parallel spins.", "Band gap (LDA): 3.43 eV, indirect, from Γ to L. The least direct gap is 3.46 eV, at L."]}, "run_times": {"this_calculation": ["The learned potential PET-MAD, first guess at the structure, which DFT may not use (45 atoms): 22 s on 4 vCPUs (Intel Xeon).", "LDA single point (45 atoms, 12 k-points, spin-polarised): 54 s on 4 vCPUs (Intel Xeon).", "LDA single point (45 atoms, 48 k-points): 33 s on 16 vCPUs (Intel Xeon).", "LDA relaxation (45 atoms, 12 k-points, 7 steps): 14 s on 16 vCPUs (AMD EPYC).", "LDA single point with band energies, 2 runs (45 atoms, 12 k-points): 11 s (bands at 14 k-points) and 51 s (bands at 20 k-points) on 16 vCPUs.", "Together these used 34 vCPU-minutes."]}}